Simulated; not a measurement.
{"formula": "PdB2O4", "space_group": "I-42d", "property": "Raman spectrum", "method": {"name": "harmonic modes at Γ, from force constants, Born charges and Raman tensors by perturbation theory in r²SCAN, with Placzek's formula for a powder's areas at 532 nm and 300 K, off resonance", "program": "The DFT code, with our own scripts for the modes, their symmetries and their areas", "known_error": "In our tests on 40 insulators, half of 110 measured Raman lines were met within 1.4%, and nine in ten within 7%; the line of largest area was the one that is measured strongest in 8 of 10 crystals (whose spectra we took from memory), and no efficiency was set against a measured one."}, "notes": ["Strongest means of largest area. Widths aren't calculated, and a narrow line may stand taller.", "Only a few kinds of bond are examined in naming a mode's motion, so it may also stretch others.", "Stability away from Γ wasn't calculated.", "The remaining notes are on the crystal's structure and ground state.", "In our tests on compounds of Rh, Ir, Pd, Pt or Au with oxygen or a halogen, the gap in r²SCAN was typically 30 to 50% narrower than HSE06's, which may itself be too wide."], "caution": "Some of these results are doubtful; see the notes after them.", "values": {"lines_allowed_by_symmetry": 75, "strongest_line_cm-1": 605, "strongest_line_percent_of_area": 16, "strongest_line_efficiency_1e-9_per_cm_per_sr": 280, "total_efficiency_1e-9_per_cm_per_sr": 1800, "lines": [{"frequency_cm-1": 106, "symmetry": "B2", "area_percent_of_strongest": 6, "kinetic_energy_and_motion": "Pd 79%, O 17%"}, {"frequency_cm-1": 142, "symmetry": "B1", "area_percent_of_strongest": 3, "kinetic_energy_and_motion": "Pd 99%"}, {"frequency_cm-1": 143, "symmetry": "E", "area_percent_of_strongest": "<1", "kinetic_energy_and_motion": "Pd 88%"}, {"frequency_cm-1": 147, "symmetry": "B2", "area_percent_of_strongest": "<1", "kinetic_energy_and_motion": "Pd 91%"}, {"frequency_cm-1": 180, "symmetry": "E", "area_percent_of_strongest": "<1", "kinetic_energy_and_motion": "Pd 78%, O 18%"}, {"frequency_cm-1": 201, "symmetry": "E", "area_percent_of_strongest": "<1", "kinetic_energy_and_motion": "Pd 87%"}, {"frequency_cm-1": 203, "symmetry": "E", "area_percent_of_strongest": 1, "kinetic_energy_and_motion": "Pd 86%"}, {"frequency_cm-1": 220, "symmetry": "A1", "area_percent_of_strongest": "<1", "kinetic_energy_and_motion": "Pd 85%"}, {"frequency_cm-1": 235, "symmetry": "B1", "area_percent_of_strongest": "<1", "kinetic_energy_and_motion": "Pd 88%"}, {"frequency_cm-1": 247, "symmetry": "B2", "area_percent_of_strongest": 3, "kinetic_energy_and_motion": "O 63%, Pd 23%"}, {"frequency_cm-1": 274, "symmetry": "E", "area_percent_of_strongest": "<1", "kinetic_energy_and_motion": "O 79%"}, {"frequency_cm-1": 276, "symmetry": "B2", "area_percent_of_strongest": "<1", "kinetic_energy_and_motion": "O 90%"}, {"frequency_cm-1": 297, "symmetry": "B2", "area_percent_of_strongest": "<1", "kinetic_energy_and_motion": "O 79%"}, {"frequency_cm-1": 298, "symmetry": "E", "area_percent_of_strongest": "<1", "kinetic_energy_and_motion": "O 70%, Pd 16%"}, {"frequency_cm-1": 327, "symmetry": "E", "area_percent_of_strongest": "<1", "kinetic_energy_and_motion": "O 71%, Pd 20%"}, {"frequency_cm-1": 346, "symmetry": "A1", "area_percent_of_strongest": 15, "kinetic_energy_and_motion": "O 72%, B 22%"}, {"frequency_cm-1": 350, "symmetry": "B2", "area_percent_of_strongest": 1, "kinetic_energy_and_motion": "O 61%, Pd 24%, B 16%"}, {"frequency_cm-1": 358, "symmetry": "E", "area_percent_of_strongest": "<1", "kinetic_energy_and_motion": "O 83%"}, {"frequency_cm-1": 365, "symmetry": "B1", "area_percent_of_strongest": 3, "kinetic_energy_and_motion": "O 81%"}, {"frequency_cm-1": 390, "symmetry": "B1", "area_percent_of_strongest": "<1", "kinetic_energy_and_motion": "O 96%"}, {"frequency_cm-1": 395, "symmetry": "A1", "area_percent_of_strongest": 10, "kinetic_energy_and_motion": "O 91%"}, {"frequency_cm-1": 399, "symmetry": "E", "area_percent_of_strongest": 9, "kinetic_energy_and_motion": "O 81%"}, {"frequency_cm-1": 425, "symmetry": "B2", "area_percent_of_strongest": 2, "kinetic_energy_and_motion": "O 85%"}, {"frequency_cm-1": 429, "symmetry": "E", "area_percent_of_strongest": 5, "kinetic_energy_and_motion": "O 85%"}, {"frequency_cm-1": 432, "symmetry": "E", "area_percent_of_strongest": 7, "kinetic_energy_and_motion": "O 77%, B 18%"}, {"frequency_cm-1": 484, "symmetry": "A1", "area_percent_of_strongest": 77, "kinetic_energy_and_motion": "O 88%"}, {"frequency_cm-1": 485, "symmetry": "B2", "area_percent_of_strongest": 3, "kinetic_energy_and_motion": "O 88%"}, {"frequency_cm-1": 488, "symmetry": "E", "area_percent_of_strongest": "<1", "kinetic_energy_and_motion": "O 74%, B 17%"}, {"frequency_cm-1": 499, "symmetry": "E", "area_percent_of_strongest": 5, "kinetic_energy_and_motion": "O 82%"}, {"frequency_cm-1": 546, "symmetry": "B1", "area_percent_of_strongest": "<1", "kinetic_energy_and_motion": "O 71%, B 27%"}, {"frequency_cm-1": 555, "symmetry": "E", "area_percent_of_strongest": 2, "kinetic_energy_and_motion": "O 71%, B 28%"}, {"frequency_cm-1": 573, "symmetry": "E", "area_percent_of_strongest": "<1", "kinetic_energy_and_motion": "O 67%, B 32%"}, {"frequency_cm-1": 577, "symmetry": "B2", "area_percent_of_strongest": 4, "kinetic_energy_and_motion": "O 61%, B 38%"}, {"frequency_cm-1": 591, "symmetry": "B1", "area_percent_of_strongest": 3, "kinetic_energy_and_motion": "O 79%, B 20%"}, {"frequency_cm-1": 605, "symmetry": "A1", "area_percent_of_strongest": 100, "kinetic_energy_and_motion": "O 78%, B 18%"}, {"frequency_cm-1": 631, "symmetry": "E", "area_percent_of_strongest": 2, "kinetic_energy_and_motion": "O 76%, B 21%"}, {"frequency_cm-1": 640, "symmetry": "B1", "area_percent_of_strongest": "<1", "kinetic_energy_and_motion": "O 88%"}, {"frequency_cm-1": 680, "symmetry": "E", "area_percent_of_strongest": "<1", "kinetic_energy_and_motion": "O 78%, B 19%"}, {"frequency_cm-1": 692, "symmetry": "B2", "area_percent_of_strongest": 1, "kinetic_energy_and_motion": "O 54%, B 45%"}, {"frequency_cm-1": 710, "symmetry": "A1", "area_percent_of_strongest": 14, "kinetic_energy_and_motion": "O 83%, B 15%"}, {"frequency_cm-1": 714, "symmetry": "B1", "area_percent_of_strongest": 7, "kinetic_energy_and_motion": "O 86%"}, {"frequency_cm-1": 728, "symmetry": "E", "area_percent_of_strongest": "<1", "kinetic_energy_and_motion": "O 78%, B 21%"}, {"frequency_cm-1": 733, "symmetry": "B2", "area_percent_of_strongest": "<1", "kinetic_energy_and_motion": "O 71%, B 29%"}, {"frequency_cm-1": 742, "symmetry": "A1", "area_percent_of_strongest": 53, "kinetic_energy_and_motion": "O 91%"}, {"frequency_cm-1": 771, "symmetry": "E", "area_percent_of_strongest": "<1", "kinetic_energy_and_motion": "O 73%, B 26%"}, {"frequency_cm-1": 780, "symmetry": "A1", "area_percent_of_strongest": 57, "kinetic_energy_and_motion": "O 90%"}, {"frequency_cm-1": 807, "symmetry": "E", "area_percent_of_strongest": "<1", "kinetic_energy_and_motion": "O 87%"}, {"frequency_cm-1": 809, "symmetry": "B1", "area_percent_of_strongest": 1, "kinetic_energy_and_motion": "O 82%, B 16%"}, {"frequency_cm-1": 852, "symmetry": "B1", "area_percent_of_strongest": 11, "kinetic_energy_and_motion": "O 80%, B 19%"}, {"frequency_cm-1": 859, "symmetry": "B2", "area_percent_of_strongest": "<1", "kinetic_energy_and_motion": "O 64%, B 36%; stretches B–O"}, {"frequency_cm-1": 864, "symmetry": "E", "area_percent_of_strongest": 2, "kinetic_energy_and_motion": "O 53%, B 47%; stretches B–O"}, {"frequency_cm-1": 875, "symmetry": "E", "area_percent_of_strongest": 6, "kinetic_energy_and_motion": "O 64%, B 35%; stretches B–O"}, {"frequency_cm-1": 878, "symmetry": "B2", "area_percent_of_strongest": "<1", "kinetic_energy_and_motion": "O 52%, B 48%; stretches B–O"}, {"frequency_cm-1": 892, "symmetry": "A1", "area_percent_of_strongest": 1, "kinetic_energy_and_motion": "O 55%, B 44%; stretches B–O"}, {"frequency_cm-1": 902, "symmetry": "E", "area_percent_of_strongest": 1, "kinetic_energy_and_motion": "O 62%, B 38%; stretches B–O"}, {"frequency_cm-1": 906, "symmetry": "E", "area_percent_of_strongest": 1, "kinetic_energy_and_motion": "O 63%, B 36%; stretches B–O"}, {"frequency_cm-1": 909, "symmetry": "A1", "area_percent_of_strongest": 3, "kinetic_energy_and_motion": "O 79%, B 21%; stretches B–O"}, {"frequency_cm-1": 910, "symmetry": "B2", "area_percent_of_strongest": 1, "kinetic_energy_and_motion": "B 50%, O 49%; stretches B–O"}, {"frequency_cm-1": 927, "symmetry": "E", "area_percent_of_strongest": 6, "kinetic_energy_and_motion": "O 50%, B 50%; stretches B–O"}, {"frequency_cm-1": 957, "symmetry": "E", "area_percent_of_strongest": 2, "kinetic_energy_and_motion": "B 86%; stretches B–O"}, {"frequency_cm-1": 964, "symmetry": "B2", "area_percent_of_strongest": 9, "kinetic_energy_and_motion": "B 77%, O 22%; stretches B–O"}, {"frequency_cm-1": 973, "symmetry": "B2", "area_percent_of_strongest": 5, "kinetic_energy_and_motion": "B 56%, O 44%; stretches B–O"}, {"frequency_cm-1": 974, "symmetry": "E", "area_percent_of_strongest": 2, "kinetic_energy_and_motion": "B 65%, O 34%; stretches B–O"}, {"frequency_cm-1": 994, "symmetry": "A1", "area_percent_of_strongest": 6, "kinetic_energy_and_motion": "B 83%, O 17%; stretches B–O"}, {"frequency_cm-1": 1000, "symmetry": "E", "area_percent_of_strongest": 1, "kinetic_energy_and_motion": "B 69%, O 30%; stretches B–O"}, {"frequency_cm-1": 1001, "symmetry": "B1", "area_percent_of_strongest": 56, "kinetic_energy_and_motion": "B 71%, O 29%; stretches B–O"}, {"frequency_cm-1": 1020, "symmetry": "B1", "area_percent_of_strongest": "<1", "kinetic_energy_and_motion": "B 56%, O 43%; stretches B–O"}, {"frequency_cm-1": 1042, "symmetry": "B1", "area_percent_of_strongest": "<1", "kinetic_energy_and_motion": "B 68%, O 32%; stretches B–O"}, {"frequency_cm-1": 1052, "symmetry": "E", "area_percent_of_strongest": "<1", "kinetic_energy_and_motion": "B 58%, O 42%; stretches B–O"}, {"frequency_cm-1": 1061, "symmetry": "B2", "area_percent_of_strongest": 5, "kinetic_energy_and_motion": "O 58%, B 42%; stretches B–O"}, {"frequency_cm-1": 1077, "symmetry": "A1", "area_percent_of_strongest": 71, "kinetic_energy_and_motion": "B 80%, O 20%; stretches B–O"}, {"frequency_cm-1": 1104, "symmetry": "A1", "area_percent_of_strongest": 45, "kinetic_energy_and_motion": "B 76%, O 24%; stretches B–O"}, {"frequency_cm-1": 1106, "symmetry": "E", "area_percent_of_strongest": 2, "kinetic_energy_and_motion": "B 60%, O 40%; stretches B–O"}, {"frequency_cm-1": 1139, "symmetry": "E", "area_percent_of_strongest": "<1", "kinetic_energy_and_motion": "B 69%, O 31%; stretches B–O"}, {"frequency_cm-1": 1176, "symmetry": "B1", "area_percent_of_strongest": 1, "kinetic_energy_and_motion": "B 78%, O 22%; stretches B–O"}], "optical_modes_by_where_symmetry_allows_them": {"Raman": "13A1 + 14B1", "Raman and infrared": "17B2 + 31E", "neither Raman nor infrared": "17A2"}, "mean_electronic_permittivity": 4.16}, "structure": {"cell": {"a": 11.685, "c": 5.709}, "sites": [["Pd", "4a", 0, 0, 0], ["Pd", "8d", 0.4196, 0.25, 0.125], ["B", "8d", 0.9992, 0.25, 0.125], ["B", "16e", 0.1483, 0.6846, 0.4465], ["O", "8d", 0.2487, 0.25, 0.125], ["O", "8d", 0.5893, 0.25, 0.125], ["O", "16e", 0.0698, 0.6625, 0.248], ["O", "16e", 0.0736, 0.1872, 0.2913]], "relaxed_in": "r²SCAN", "starting_structure": "a measured one from the Crystallography Open Database"}, "ground_state": {"method": "r²SCAN", "program": "dft", "energy_above_hull_meV_per_atom": 0, "magnetic_order": "none"}, "notes_on_the_results": {"notes": ["The line at 484 cm⁻¹ is 77% as strong as the strongest, so the calculation's error could make them change places.", "In the vibration at 605 cm⁻¹, with the largest move of an atom taken as 0.1 Å, the first-order changes of length include −0.01 to +0.04 Å for B–O (1.45 to 1.48 Å long, and changing most at 1.48) and −0.08 to +0.08 Å for Pd–O (1.98 to 2.07 Å long, and changing most at 2.07).", "For the three strongest lines, the sites with at least 15% of the kinetic energy are: O3 (57%) in the A1 line at 605 cm⁻¹; O4 (47%) and O3 (38%) in the A1 line at 484 cm⁻¹; B2 (70%) in the A1 line at 1077 cm⁻¹. An element's sites are numbered in the structure's order.", "With a least direct gap of only 1.30 eV in r²SCAN, the Raman strengths are rough, and in our test a gap of 1.2 eV gave ZnO the wrong strongest line. They grow fast as a gap narrows, so any error in the gap shows in them, and a laser of 2.33 eV that is near the real gap, or above it, gives other strengths, by resonance.", "Polar modes are given at their transverse frequencies, with only the Raman area that is scattered within about 15 cm⁻¹ of those. Their longitudinal and oblique waves scatter at other frequencies, up to 1181 cm⁻¹, and are left out of the lines, the total and the shares."]}, "run_times": {"this_property": ["r²SCAN DFPT Γ-point phonons, permittivity and Born charges with their ground state (42 atoms, 81 k-points, further k-points of its own for the field's response): 5.7 min on 16 vCPUs (AMD EPYC).", "r²SCAN DFPT Raman tensors and χ⁽²⁾ with their ground state (42 atoms, 24 k-points, further k-points of its own for the field's response): 9.8 min on 16 vCPUs (Intel Xeon).", "Together these used 4.1 vCPU-hours."]}}